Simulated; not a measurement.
{"formula": "Zr3Co2AuAl3", "space_group": "P-62m", "property": "Mössbauer parameters", "of": {"nucleus": "197Au"}, "method": {"name": "r²SCAN", "program": "dft", "known_error": "Those of linear gold(I) were 11 to 38% too small, and those of square-planar gold(III) up to 1.9 mm/s off, most of all where the measured one is near zero. These runs use the DFT code's usual PAW data, as the ground state did."}, "notes": ["The hyperfine field rests on the calculated magnetic order, leaves out its orbital and dipolar parts, which can be as large, and isn't given as a value. It has hardly been tested at this nucleus, and may be several times off.", "Spin–orbit coupling is left out, which can move the gradients at and beside Au. In our tests it moved some heavy elements' by next to nothing, and Bi's in Bi₂Se₃ by over half.", "The gradients are those of the magnetic state, whose order, uneven filling of the orbitals or slight distortion can give a site a gradient or an asymmetry that the structure's symmetry forbids.", "The line was fitted to shifts from −1.47 to +2.45 mm/s, so one outside that range may be further off.", "The remaining notes are on the crystal's structure and ground state.", "r²SCAN puts the magnetic metals Cr, Fe and Co too low in energy beside many of their compounds, so one that has been made can seem unstable, most of all where that element is among its competing phases.", "r²SCAN can give a metal moments that are too large, or that the real one lacks, and can choose the wrong order."], "values": {"sites": {"Au": {"isomer_shift_mm_per_s": null, "quadrupole_splitting_mm_per_s": 2.96, "Vzz_1e21_V_per_m2": 27.9, "asymmetry": 0, "Vzz_axis": "along c", "contact_hyperfine_field_T": null}}}, "structure": {"cell": {"a": 7.174, "c": 3.401}, "sites": [["Zr", "3f", 0.4048, 0, 0], ["Co", "2d", "1/3", "2/3", 0.5], ["Au", "1a", 0, 0, 0], ["Al", "3g", 0.7259, 0, 0.5]], "relaxed_in": "r²SCAN", "starting_structure": "a calculated one from the Open Quantum Materials Database"}, "ground_state": {"method": "r²SCAN", "program": "dft", "energy_above_hull_meV_per_atom": 25, "magnetic_order": "antiferromagnetic"}, "notes_on_the_results": {"notes": ["The parameters are for atoms at rest. Velocities are for the γ ray of 77.3 keV. The splitting has the sign of eQVzz, for the ground level's tabulated quadrupole moment Q of +547 mb (Stone, IAEA, INDC(NDS)-0833, 2021).", "At Au the isomer shift comes out as +6.05 mm/s.", "At Au the calculation gives a contact hyperfine field of zero.", "By Löwdin's projections in the DFT code, Au's d orbitals hold 9.49 electrons, and dxy + dx²−y² − (dxz + dyz)/2 − dz² is −0.03, with z along the axis of Vzz. These counts move charge from anions to cations, so they compare only between sites with like neighbours, and to about 0.03 electron. A positive imbalance makes Vzz more positive, but uneven p orbitals, which aren't counted, often outweigh it.", "The isomer shift is against a source in Pt, from the density at the nucleus by a straight line that is fitted to the measured shifts of 12 sites. It misses those by nearly a fifth of their range, so the shift isn't given as a value."]}, "run_times": {"this_property": ["r²SCAN single point with electric field gradients (9 atoms, 3,456 k-points, spin-polarised): 2.4 min on 16 vCPUs (Intel Xeon).", "r²SCAN single point with electric field gradients on a coarser k-mesh as a check (9 atoms, 1,539 k-points, spin-polarised): 2.7 min on 4 vCPUs (Intel Xeon).", "r²SCAN single point (9 atoms, 735 k-points, spin-polarised): 29 s on 16 vCPUs (AMD EPYC).", "Together these used 57 vCPU-minutes."]}}